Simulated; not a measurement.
{"formula": "Hf2V3Mn", "space_group": "R-3m", "property": "electric field gradients and quadrupole couplings", "method": {"name": "r²SCAN", "program": "dft", "known_error": "In our tests on 74 crystals, none a known magnet or with a U, 83 quadrupole couplings lay typically 10% from the measured ones, but small ones can be far off, and in four salts with nearly degenerate d orbitals Fe's Mössbauer splittings were mostly 1.6 to 3 times too large."}, "notes": ["The gradients are for atoms at rest. Vzz is the tensor's principal value of largest size. A coupling is the size of eQVzz/h, for the isotope's tabulated quadrupole moment Q (Stone, IAEA, INDC(NDS)-0833, 2021).", "Spin–orbit coupling is left out, which can move the gradients at and beside Hf. In our tests it moved some heavy elements' by next to nothing, and Bi's in Bi₂Se₃ by over half.", "The gradients are those of the magnetic state, whose order, uneven filling of the orbitals or slight distortion can give a site a gradient or an asymmetry that the structure's symmetry forbids. Where it makes a site's atoms differ, the largest is given. An NQR line leaves out the hyperfine field of that order, which would split it.", "The remaining notes are on the crystal's structure and ground state.", "r²SCAN can give a metal moments that are too large, or that the real one lacks, and can choose the wrong order."], "caution": "Some of these results are doubtful; see the notes after them.", "structure": {"cell": {"a": 5.21, "c": 12.416}, "sites": [["Hf", "6c", 0, 0, 0.3748], ["V", "9d", 0.5, 0, 0.5], ["Mn", "3a", 0, 0, 0]], "relaxed_in": "r²SCAN", "starting_structure": "a calculated one from the Alexandria database"}, "values": {"sites": {"Hf": {"Vzz_1e21_V_per_m2": 0.23, "asymmetry": 0.0, "isotope": "177Hf", "quadrupole_coupling_size_MHz": 18.8, "highest_NQR_line_MHz": 4.04}, "V": {"Vzz_1e21_V_per_m2": -0.88, "asymmetry": 0.35, "Vzz_axis": "towards a neighbouring Mn", "isotope": "51V", "quadrupole_coupling_size_MHz": 1.11, "highest_NQR_line_MHz": 0.235}, "Mn": {"Vzz_1e21_V_per_m2": -1.15, "asymmetry": 0.0, "isotope": "55Mn", "quadrupole_coupling_size_MHz": 9.16, "highest_NQR_line_MHz": 2.75}}}, "ground_state": {"method": "r²SCAN", "program": "dft", "energy_above_hull_meV_per_atom": 0, "magnetic_order": "ferrimagnetic"}, "notes_on_the_results": {"notes": ["By Löwdin's projections, V's d orbitals hold 3.96 electrons, and dxy + dx²−y² − (dxz + dyz)/2 − dz² is −0.03, with z along the axis of Vzz. These counts move charge from anions to cations, so they compare only between sites with like neighbours, and to about 0.03 electron. A positive imbalance makes Vzz more positive, but uneven p orbitals, which aren't counted, often outweigh it.", "At Hf and Mn, a coarser mesh of k-points may change the gradient by up to a quarter, or by 0.04 × 10²¹ V/m² where it is small."]}, "run_times": {"this_property": ["r²SCAN single point with electric field gradients, 2 runs (6 atoms, spin-polarised): 37 s (2,000 k-points) and 71 s (16×16×16 k-mesh) on 16 vCPUs (AMD EPYC).", "r²SCAN single point (6 atoms, 1,024 k-points, spin-polarised): 67 s on 4 vCPUs (AMD EPYC).", "Together these used 33 vCPU-minutes."]}}